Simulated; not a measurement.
{"formula": "LaCuO2", "space_group": "R-3m", "property": "the electronic and static permittivities, Born charges and optical vibrations at Γ", "method": {"name": "the dielectric response, starting from the crystal as relaxed in HSE06", "program": "our DFT code", "run_in": "HSE06", "as_run": ["Our DFT code calculated the response to a field and the vibrations at Γ by perturbation theory in HSE06, for the relaxed crystal."], "by_quantity": ["birefringence: HSE06, of the electrons alone, at long wavelengths; in size", "refractive index: HSE06, of the electrons alone, at long wavelengths"], "in_general": "Perturbation theory gives the electronic permittivity and, except in most magnets, the Born charges. Where it can't take the ground state's functional, another stands in. Harmonic vibrations give the ions' part. Against measurements, r²SCAN's electronic permittivity was typically 5% off (HSE06's 2%), at worst 31% high or 66% low, and the top frequency 3%. Across 120 crystals, r²SCAN's static permittivity was typically 4% off below 20, and 21% above. Our DFT code gives the electrons' response and force constants. A repeat uses VASP. Our own scripts take slopes where runs give only forces or Berry phases, impose symmetry and sum rules, find the modes, and apply Gonze and Lee's formulas."}, "notes": ["Our DFT code calculated the response to a field and the vibrations at Γ by perturbation theory in HSE06, for the relaxed crystal."], "structure": {"cell": {"a": 3.834, "c": 17.034}, "sites": [["La", "3a", 0, 0, 0], ["Cu", "3b", 0, 0, 0.5], ["O", "6c", 0, 0, 0.3939]], "relaxed_in": "HSE06", "starting_structure": "a measured one from the Crystallography Open Database"}, "values": {"electronic_permittivity": 4.0, "static_permittivity": 11.7, "refractive_index": 2.001, "birefringence": 0.125, "lowest_optical_vibration_at_Γ_in_cm⁻¹": 116, "highest_vibration_at_Γ_without_the_longitudinal_shift_in_cm⁻¹": 643, "highest_vibration_at_Γ_with_the_longitudinal_shift_in_cm⁻¹": 698}, "notes_on_the_results": {"notes": ["Electronic permittivity ε∞, with the ions held: 4.17 in the plane of a and b and 3.67 along c, with a mean of 4.00. Well below the gap and above the vibrations, the mean gives a refractive index of 2.001, and the birefringence is 0.125, with the lower index for a field along c.", "Born charges in e, as means over directions: La +4.07 (principal values +3.15, +4.53 and +4.53), Cu +0.33 (principal values −0.19, −0.19 and +1.36), O −2.20.", "Static permittivity, with the ions free and the cell held: 14.1 in the plane of a and b and 7.06 along c, with a mean of 11.7. Of the 7.73 that the ions add to the mean, 3.80 comes from the vibration at 279 cm⁻¹ (kinetic energy 86% O), 2.80 from that at 116 cm⁻¹ (66% Cu and 33% La) and 0.76 from that at 204 cm⁻¹ (44% Cu, 41% La and 16% O). The polar vibrations' mean frequency, weighted by what each adds and taken over inverse squares, is 167 cm⁻¹.", "Optical vibrations at Γ, without the longitudinal shift, in cm⁻¹: 116* (×2), 204*, 279* (×2), 305 (×2), 607*, 643. Those marked * are infrared-active. The lowest one's kinetic energy is 66% Cu and 33% La, and the highest one's 100% O. With the field that a long polar wave brings, the highest frequency in any direction is 698 cm⁻¹, and that vibration's kinetic energy is 78% O and 20% Cu."]}, "run_times": {"this_calculation": ["Our DFT code, HSE06 DFPT Γ-point phonons with their ground state (4 atoms, 196 k-points): 1.8 min on 16 vCPUs (AMD EPYC).", "Our DFT code, HSE06 single point (4 atoms, 64 k-points): 5 s on 16 vCPUs (Intel Xeon).", "Our DFT code, HSE06 DFPT permittivity and Born charges with their ground state (4 atoms, 64 k-points, 256-point k-mesh for the field's response in a reduced basis, 3×3×3 k-mesh for the exact exchange in that response): 5.3 min on 16 vCPUs (AMD EPYC).", "Together these used 1.9 vCPU-hours."]}}